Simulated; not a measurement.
{"formula": "C12H8Cl2CuN4", "space_group": "P2_1/c", "property": "magnetic ground state among collinear orders", "method": {"name": "r²SCAN+rVV10", "program": "dft", "known_error": "On insulators without a U in our tests, it told rightly whether a magnet has a net moment or is an antiferromagnet in 124 of 135, missed measured ordered moments by 0.4 μB on average, and gave an order to 9 of 22 that really have none. Its competing phases and elements may have used any of our builds. Put on one zero, their energies agreed within 0.13 meV per atom in nine of ten, but about one magnetic run in fifty ended in another state."}, "notes": ["The moments are spins alone, and a site's is that within a sphere whose radius is about 0.4 of its atom's shortest bond.", "A label such as N1 counts that element's sites, in the structure's order.", "Without a U, the gap in r²SCAN+rVV10 of a compound with moments on an open d shell can be several times too narrow."], "caution": "Some of these results are doubtful; see the notes after them.", "values": {"magnetic_order": "antiferromagnetic", "kind_of_order_is_decided_in_this_method": true, "net_moment_μB_per_formula_unit": 0.0, "site_moments_μB": {"Cu": [0.61, -0.61], "N1": [0.05, -0.05], "Cl": [0.09, -0.09]}, "list_of_orders": [{"order": "the ground state's order (spins opposed in all of the Cu–Cu pairs at 3.66 Å and all at 9.21 Å)", "energy_meV_per_magnetic_atom": -3.8}, {"order": "spins opposed in all of the Cu–Cu pairs at 3.66 Å and half at 9.21 Å", "energy_meV_per_magnetic_atom": -3.7}, {"order": "spins opposed in all of the Cu–Cu pairs at 3.66 Å and none at 9.21 Å", "energy_meV_per_magnetic_atom": -3.6}, {"order": "spins opposed in none of the Cu–Cu pairs at 3.66 Å and all at 9.21 Å", "energy_meV_per_magnetic_atom": -0.1}, {"order": "parallel spins", "energy_meV_per_magnetic_atom": 0}]}, "structure": {"cell": {"a": 3.659, "b": 13.308, "c": 12.729, "beta": 96.04}, "sites": [["Cu", "2a", 0, 0, 0], ["C", "4e", 0.0265, 0.163, 0.3693], ["C", "4e", 0.1125, 0.7406, 0.1956], ["C", "4e", 0.1233, 0.6624, 0.6562], ["C", "4e", 0.1144, 0.2149, 0.0098], ["C", "4e", 0.1438, 0.1863, 0.4746], ["C", "4e", 0.3007, 0.114, 0.5484], ["N", "4e", 0.012, 0.6412, 0.5548], ["N", "4e", 0.4391, 0.0589, 0.6105], ["H", "4e", 0.0441, 0.087, 0.3396], ["H", "4e", 0.2119, 0.7254, 0.2771], ["H", "4e", 0.2006, 0.1939, 0.0907], ["H", "4e", 0.2229, 0.5996, 0.7053], ["Cl", "4e", 0.3453, 0.545, 0.3677]], "relaxed_in": "r²SCAN+rVV10", "starting_structure": "a measured one from the Crystallography Open Database"}, "ground_state": {"method": "r²SCAN+rVV10", "program": "dft", "energy_above_hull_meV_per_atom": 309}, "notes_on_the_results": {"notes": ["By their coarse meshes of k-points, the list's energies can be several meV off.", "Its volume ends 6% smaller than in the measured structure from which it began. The calculation leaves out thermal and zero-point expansion.", "Spins are opposed in all of the Cu–Cu pairs at 3.66 Å. The spins form alternating (1 0 −2) layers, 3.3 Å apart.", "This is the lowest state found from seven collinear starts. The list's distances and energies, per Cu, are from rougher runs with fewer k-points, on the structure relaxed from parallel spins. With the full k-points, and relaxed only where that promised a gain, this state lies 3.8 meV per Cu below parallel spins. Relaxing this order promised next to no gain, so its structure is the one to which the parallel start relaxed. The list leaves out further states, from 0.0 up."]}}